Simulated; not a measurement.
{"formula": "Sr2Ni5Cu12", "space_group": "R-3m", "property": "magnetic ground state among collinear orders", "method": {"name": "r²SCAN", "program": "dft", "known_error": "On metals of V to Ni other than oxides and halides in our tests, it told rightly whether a magnet has a net moment or is an antiferromagnet in 82 of 96, made strong magnets' net moments 14% too large on average, and gave moments to 13 of 22 that have no magnetic order. Its competing phases and elements may have used any of our builds. Put on one zero, their energies agreed within 0.13 meV per atom in nine of ten, but about one magnetic run in fifty ended in another state."}, "notes": ["The moments are spins alone, and a site's is that within a sphere whose radius is about 0.4 of its atom's shortest bond.", "A label such as Ni1 counts that element's sites, in the structure's order.", "Moments that are too large can reverse the polarisation's sign, as they do in iron.", "In our tests r²SCAN made most magnetic metals' net moments too large, a few by over half. A weak moment can be several times too large, and even a large one may not be real."], "caution": "Some of these results are doubtful; see the notes after them.", "structure": {"cell": {"a": 8.512, "c": 12.374}, "sites": [["Sr", "6c", 0, 0, 0.3408], ["Ni", "6c", 0, 0, 0.095], ["Ni", "9d", 0.5, 0, 0.5], ["Cu", "18f", 0.2851, 0, 0], ["Cu", "18h", 0.161, 0.839, 0.1766]], "relaxed_in": "r²SCAN", "starting_structure": "a calculated one from the Alexandria database"}, "values": {"magnetic_order": "ferromagnetic", "kind_of_order_is_decided_in_this_method": true, "net_moment_μB_per_formula_unit": 1.03, "magnetisation_T": 0.046, "site_moments_μB": {"Ni1": 0.4, "Ni2": 0.17}, "spin_polarisation_at_fermi_level_percent": -9, "list_of_orders": [{"order": "parallel spins (0.4 μB on only 2/5 of the Ni)", "energy_meV_per_magnetic_atom": 0}, {"order": "spins opposed in none of the Ni1–Ni1 pairs at 2.35 Å and 1/3 at 5.22 Å (0.3 μB on only 4/5 of the Ni)", "energy_meV_per_magnetic_atom": 10.1}, {"order": "spins opposed in half of the Ni1–Ni1 pairs at 2.35 Å and 1/3 at 5.22 Å (0.2 μB on only 1/5 of the Ni)", "energy_meV_per_magnetic_atom": 17.0}, {"order": "spins opposed in none of the Ni1–Ni1 pairs at 2.35 Å and 2/3 at 5.22 Å (0.2 μB on only 3/5 of the Ni)", "energy_meV_per_magnetic_atom": 17.2}]}, "ground_state": {"method": "r²SCAN", "program": "dft", "energy_above_hull_meV_per_atom": 28}, "notes_on_the_results": {"notes": ["By their coarse meshes of k-points, the list's energies can be several meV off.", "The polarisation is averaged over about 0.1 eV, and is negative since it favours the minority spin.", "DFT often gives a metal weak moments that the real one lacks, so this one's may not be real.", "This is the lowest state found from ten collinear starts. The list's distances and energies, per magnetic atom, are from rougher runs with fewer k-points, on the structure relaxed from parallel spins. With the full k-points, and relaxed only where that promised a gain, the best other state lies 7.4 meV per magnetic atom higher. The list leaves out the state without moments, which lies at +20. The atoms that count as magnetic here are 2/5 of the Ni."]}}